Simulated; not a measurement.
{"formula": "Sc6MnRh5", "space_group": "Immm", "property": "magnetic ground state among collinear orders", "method": {"name": "r²SCAN", "program": "dft", "known_error": "On metals of V to Ni other than oxides and halides in our tests, it told rightly whether a magnet has a net moment or is an antiferromagnet in 82 of 96, made strong magnets' net moments 14% too large on average, and gave moments to 13 of 22 that have no magnetic order. Its competing phases and elements may have used any of our builds. Put on one zero, their energies agreed within 0.13 meV per atom in nine of ten, but about one magnetic run in fifty ended in another state."}, "notes": ["The moments are spins alone, and a site's is that within a sphere whose radius is about 0.4 of its atom's shortest bond.", "A label such as Sc1 counts that element's sites, in the structure's order.", "The polarisation is averaged over about 0.1 eV.", "Moments that are too large can reverse the polarisation's sign, as they do in iron.", "In our tests r²SCAN made most magnetic metals' net moments too large, a few by over half. A weak moment can be several times too large, and even a large one may not be real."], "caution": "Some of these results are doubtful; see the notes after them.", "values": {"magnetic_order": "ferromagnetic", "kind_of_order_is_decided_in_this_method": false, "net_moment_μB_per_formula_unit": 4.16, "magnetisation_T": 0.24, "site_moments_μB": {"Sc1": -0.05, "Sc2": -0.04, "Mn": 4.0, "Rh1": 0.2, "Rh2": 0.16, "Rh3": 0.1}, "spin_polarisation_at_fermi_level_percent": 50, "list_of_orders": [{"order": "parallel spins", "energy_meV_per_magnetic_atom": 0}, {"order": "spins opposed in all of the Mn–Mn pairs at 4.58 Å, none at 6.48 Å and half at 7.94 Å", "energy_meV_per_magnetic_atom": 1.2}, {"order": "spins opposed in none of the Mn–Mn pairs at 4.58 Å, none at 6.48 Å and all at 7.94 Å", "energy_meV_per_magnetic_atom": 1.3}, {"order": "spins opposed in all of the Mn–Mn pairs at 4.58 Å, half at 6.48 Å and half at 7.94 Å", "energy_meV_per_magnetic_atom": 49}]}, "structure": {"cell": {"a": 4.565, "b": 6.513, "c": 13.716}, "sites": [["Sc", "4g", 0, 0.2606, 0], ["Sc", "8l", 0, 0.2446, 0.3295], ["Mn", "2b", 0, 0.5, 0.5], ["Rh", "2c", 0.5, 0.5, 0], ["Rh", "4i", 0, 0, 0.1614], ["Rh", "4j", 0.5, 0, 0.3321]], "relaxed_in": "r²SCAN", "starting_structure": "a calculated one from the Alexandria database"}, "ground_state": {"method": "r²SCAN", "program": "dft", "energy_above_hull_meV_per_atom": 31}, "notes_on_the_results": {"notes": ["By their coarse meshes of k-points, the list's energies can be several meV off.", "The magnetic order is undecided, since the lowest states are too close to rank with confidence. One of them has opposed spins and no net moment, and the values are for another.", "This is the lowest state found from six collinear starts. The list's distances and energies, per Mn, are from rougher runs with fewer k-points, on the structure relaxed from parallel spins. With the two compared states relaxed and with the full k-points, the best other state lies 1.1 meV per Mn higher. The list leaves out further states, from +78 up."]}}